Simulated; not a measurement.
{"formula": "Li2MoO4", "space_group": "R-3", "property": "sound speeds, the Debye temperature, and rough estimates of the thermal conductivity", "method": {"name": "Christoffel's equation for sound, starting from the crystal as relaxed in BLYP", "program": "dft", "run_in": "BLYP", "by_quantity": ["Debye temperature, longitudinal speed of sound, transverse speed of sound: BLYP, from the elastic constants"], "in_general": "The elastic constants, from strained cells in the ground state's own method, give the speeds and the Debye temperature. Cahill's model gives the conductivity of a glass, and Slack's formula a rough one for the crystal, with no scattering calculated and the anharmonicity guessed from Poisson's ratio. In our test on 51 measured crystals, with r²SCAN's elastic constants, Slack's was typically off by a factor of 2.6, either way. The ground state's own program gives the stresses. Our own scripts fit the elastic constants to them, and apply the published formulas."}, "caution": "Some of these results are doubtful; see the notes after them.", "values": {"longitudinal_sound_speed_of_a_polycrystal_in_km/s": 4.82, "shear_sound_speed_of_a_polycrystal_in_km/s": 2.58, "Debye_mean_of_the_sound_speeds_in_km/s": 2.87, "highest_sound_speed_in_any_direction_in_km/s": 5.39, "lowest_sound_speed_in_any_direction_in_km/s": 2.4, "acoustic_impedance_of_a_polycrystal_in_MRayl": 13.9, "Debye_temperature_from_the_elastic_constants_in_K": 352, "least_lattice_thermal_conductivity_at_300_K_by_Cahill's_model_in_W/(m_K)": 0.86, "lattice_thermal_conductivity_at_300_K_by_Slack's_formula_in_W/(m_K)": 0.7}, "structure": {"cell": {"a": 14.619, "c": 9.742}, "sites": [["Li", "18f", 0.0162, 0.21, 0.4143], ["Li", "18f", 0.0183, 0.2119, 0.0849], ["Mo", "18f", 0.015, 0.211, 0.7499], ["O", "18f", 0.0008, 0.3256, 0.7488], ["O", "18f", 0.0828, 0.2092, 0.5976], ["O", "18f", 0.0837, 0.2105, 0.9021], ["O", "18f", 0.0965, 0.2107, 0.2493]], "relaxed_in": "BLYP", "starting_structure": "a measured one from the Crystallography Open Database"}, "notes_on_the_results": {"notes": ["Sound, from the elastic constants by the DFT code's BLYP: in a polycrystal 4.82 km/s lengthwise and 2.58 in shear, from a bulk modulus of 41.3 GPa, a shear modulus of 19.3 GPa and a density of 2.88 g/cm³. Its acoustic impedance is 13.9 MRayl.", "The three waves' speeds in km/s are 4.81, 2.49 and 2.40 along a; 5.39, 2.48 and 2.48 along c. Over all directions they range from 2.40 to 5.39.", "Debye temperature: 352 K, from a mean speed of 2.87 km/s, which is over the single crystal's directions and weights the slowest waves most.", "Cahill's model gives 0.86 W/(m K) at 300 K for the conductivity that its lattice would have as a glass, which is roughly the least that it could have.", "Slack's formula gives 0.72 W/(m K) at 300 K, for 42 atoms in the primitive cell and a Grüneisen parameter of 1.76, which is only guessed from Poisson's ratio, 0.30. No scattering of phonons was calculated. That is under the value for a glass, so one of the two estimates has failed here."]}, "run_times": {"this_calculation": ["BLYP relaxation in a fixed cell for the elastic constants, 5 runs (42 atoms, 28 k-points): from 12 s (3 steps) to 46 s (5 steps) on 16 vCPUs, summing to 2.4 min."]}}